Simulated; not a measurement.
{"material": "amorphous Ge₄₂Se₃₀S₂₈", "family": "infrared chalcogenide glasses", "design": {"base": "Ge", "second": "Se", "second_percent": 30, "third": "S", "third_percent": 28, "fourth": null, "fourth_percent": 0}, "nominal_atomic_percent": {"Ge": 42.0, "S": 28.0, "Se": 30.0}, "method": "One cell of this glass, which learned potentials quenched from the melt and DFT then relaxed. One cell's values scatter about the glass's. The melts were cooled under a load, which was chosen to bring six trial glasses near their measured densities. So fast a quench leaves more disorder than a real glass has, and the composition may really crystallise or unmix. VASP then calculated the cells in r²SCAN+rVV10 at one k-point, without spin. A cell counts as relaxed if no force is over 0.15 eV/Å. A learned potential proposes how the ions follow a strain or a field, and directions in which it slides are pinned. That can leave one cell's modulus a fifth too high. The moduli are Voigt's averages, an upper bound. Neighbours are counted within 0.4 Å of the sum of their covalent radii but not across four-membered rings, and their means are over the atoms. The mean bond length averages each kind of bond's median. The formation energy is from the elements' crystals and molecules, whose runs had their own cutoff and k-meshes, with no correction. The electrons' responses are plain r²SCAN's. The spectrum is of independent electrons on a finer mesh, with the empty bands raised by HSE06's shift. Tauc's line is fitted where α is 100,000 to 400,000 per cm. The index is at 1550 nm, from that spectrum alone. The index leaves out the defects' absorption, below the Tauc gap or under 0.25 eV in r²SCAN. A nearly gapless cell's index can be a fifth from the others'.", "check_against_measurements": {"summary": "Against measurements on chalcogenide films and glasses, this method's mean error, and its root-mean-square error in a change, were: density 3% low and 4% (32 cases, and 1 with no value); Young's modulus 14% low and 20% (32 cases); index 7% high and 11% (18 cases); dielectric constant κ 4% high and 24% (8 cases, and 2 with no value); Tauc gap 22% low and 29% (27 cases). Over amorphous materials of all sorts, they were 1% high and 2% for 50 bond lengths, and 1% high and 13% for 53 coordination numbers. Between like materials the Tauc gap did no better than predicting no change. There were too few cases to judge dielectric constant κ. No formation energy or thermal conductivity was compared.", "properties": {"density": {"bar": "met", "least_change_taken_as_resolved": "10%"}, "Young's modulus": {"bar": "missed, with an error in a change of 20%, against a bar of 13% and 44% for predicting no change", "least_change_taken_as_resolved": "22%"}, "refractive index": {"bar": "missed, with an error in a change of 11%, against a bar of 3.5% and 22% for predicting no change", "least_change_taken_as_resolved": "13%"}, "mean bond length": {"bar": "missed, with an error in a change of 2.7% among films, against a bar of 2% and 22% for predicting no change", "least_change_taken_as_resolved": "4%"}, "mean coordination number": {"bar": "missed, with an error in a change of 13% (15% among films), against a bar of 10% and 69% for predicting no change", "least_change_taken_as_resolved": "17%"}}, "failed": {"Tauc gap, between like materials": "an error in a change of 29%, against a bar of 9% and 24% for predicting no change"}}, "atoms_in_the_cell": {"Ge": 42, "S": 28, "Se": 30}, "density_g_per_cm3": 3.943, "youngs_modulus_gpa": 24.122, "mean_coordination": 2.82, "mean_bond_length_angstrom": 2.364, "formation_energy_ev_per_atom": -0.195, "static_dielectric_constant": 15.399, "refractive_index": 2.791, "tauc_gap_ev": 1.089, "bulk_modulus_gpa": 20.375, "shear_modulus_gpa": 9.259, "electronic_dielectric_constant": 7.48, "hse06_gap_between_levels_at_gamma_ev": 1.478, "failures": [], "structure_from_the_learned_potential": {"cubic_cell_side_angstrom": 13.743, "positions_angstrom": {"Ge": [[4.419, 0.636, 7.769], [7.229, 8.258, 8.445], [6.617, 9.51, 4.389], [5.581, 13.608, 5.564], [2.385, 4.148, 1.056], [8.114, 6.252, 2.212], [7.361, 9.817, 1.23], [0.194, 9.072, 9.048], [12.477, 4.049, 5.639], [11.07, 7.377, 0.083], [10.836, 4.721, 7.485], [6.212, 4.921, 13.481], [2.951, 9.307, 10.942], [8.482, 1.829, 4.398], [4.376, 11.523, 2.684], [3.379, 3.966, 11.228], [3.835, 3.636, 3.089], [1.99, 10.953, 13.724], [13.186, 9.875, 2.032], [7.498, 1.749, 13.703], [0.851, 6.224, 3.384], [7.829, 5.421, 5.7], [10.091, 13.636, 0.686], [3.591, 5.469, 6.507], [2.221, 2.293, 5.88], [12.857, 12.868, 12.278], [11.215, 11.786, 2.038], [5.272, 2.384, 9.453], [11.112, 1.98, 11.065], [2.368, 11.619, 10.387], [4.424, 10.221, 7.742], [11.845, 11.455, 5.632], [8.659, 8.19, 11.667], [13.051, 0.642, 3.857], [7.695, 1.948, 9.883], [6.355, 12.884, 2.108], [11.508, 6.629, 10.441], [0.279, 9.397, 5.348], [9.308, 13.322, 7.719], [0.282, 2.78, 12.125], [6.167, 10.105, 11.339], [9.297, 2.924, 8.204]], "S": [[9.262, 1.919, 1.343], [8.308, 9.73, 10.083], [4.44, 11.709, 4.952], [10.67, 1.304, 7.487], [0.544, 5.472, 1.329], [8.391, 2.726, 11.865], [1.686, 2.251, 0.017], [10.927, 12.864, 4.151], [5.766, 2.794, 0.737], [1.242, 4.263, 10.727], [4.816, 8.761, 9.735], [11.786, 9.282, 5.128], [5.966, 6.047, 1.808], [0.025, 9.971, 13.53], [12.606, 6.654, 12.369], [11.977, 7.905, 1.986], [4.115, 1.855, 11.32], [1.349, 7.861, 10.531], [2.245, 12.698, 12.333], [2.881, 5.562, 4.115], [10.107, 9.215, 12.998], [4.235, 3.22, 6.178], [12.316, 4.995, 9.154], [7.834, 11.498, 3.031], [10.517, 13.605, 12.162], [8.775, 4.783, 3.78], [11.981, 3.232, 12.811], [2.256, 0.532, 7.275]], "Se": [[0.638, 3.635, 7.006], [6.959, 13.156, 13.538], [12.643, 6.208, 4.702], [4.993, 9.252, 2.345], [0.265, 11.474, 9.34], [7.922, 13.324, 9.639], [9.553, 5.557, 0.459], [11.688, 2.696, 3.865], [8.623, 8.45, 2.956], [9.534, 6.655, 6.86], [3.592, 9.244, 13.206], [1.447, 8.613, 3.379], [10.639, 11.389, 7.702], [5.996, 1.155, 3.483], [6.565, 7.989, 12.637], [5.875, 6.706, 5.732], [4.409, 12.367, 9.324], [1.255, 8.182, 7.109], [9.222, 6.137, 10.663], [7.487, 3.152, 6.557], [6.829, 10.364, 7.269], [8.015, 13.289, 5.685], [4.807, 4.741, 9.481], [12.665, 0.026, 1.31], [2.167, 12.068, 2.071], [2.044, 1.828, 3.609], [11.616, 8.676, 9.245], [13.579, 0.956, 10.652], [3.691, 5.435, 13.075], [0.464, 11.752, 5.569]]}}, "structure_relaxed_by_dft": {"cubic_cell_side_angstrom": 13.856, "positions_angstrom": {"Ge": [[4.662, 0.253, 7.956], [6.636, 7.544, 7.883], [6.741, 10.312, 4.554], [5.528, 0.375, 5.478], [2.381, 4.174, 1.097], [8.162, 6.463, 2.139], [7.459, 9.987, 1.197], [0.205, 9.124, 9.284], [12.614, 3.835, 5.783], [11.088, 7.468, 0.011], [11.016, 5.134, 7.47], [6.295, 5.085, 13.47], [2.944, 9.33, 11.332], [8.774, 1.679, 4.502], [4.544, 11.873, 2.665], [3.402, 3.934, 11.371], [3.87, 3.594, 3.106], [1.998, 10.991, 0.253], [13.177, 9.828, 2.147], [7.736, 1.888, 13.612], [0.782, 6.18, 3.452], [7.741, 5.53, 5.535], [10.263, 13.769, 0.621], [3.286, 5.317, 6.556], [2.447, 2.116, 6.049], [12.984, 12.913, 12.43], [11.398, 11.842, 1.999], [5.206, 2.258, 9.519], [11.248, 1.972, 11.128], [2.369, 11.645, 10.798], [4.072, 10.29, 8.19], [11.877, 11.457, 5.658], [8.706, 8.437, 11.604], [13.403, 0.602, 3.773], [7.74, 2.108, 9.801], [6.547, 13.214, 1.937], [11.605, 6.612, 10.495], [0.187, 9.315, 5.535], [9.368, 13.548, 7.713], [0.304, 2.736, 12.28], [6.243, 10.283, 11.505], [9.387, 3.175, 8.134]], "S": [[9.512, 2.01, 1.139], [8.213, 10.061, 10.216], [4.803, 12.023, 4.913], [10.694, 1.441, 7.423], [0.58, 5.55, 1.323], [8.639, 2.85, 11.782], [1.714, 2.261, 0.092], [11.053, 12.85, 4.119], [5.93, 2.889, 0.432], [1.248, 4.259, 10.921], [4.711, 8.838, 10.054], [11.81, 9.247, 5.265], [6.02, 6.132, 1.745], [0.061, 9.963, 13.824], [12.623, 6.628, 12.479], [11.982, 7.866, 1.984], [4.089, 1.825, 11.467], [1.304, 7.927, 10.815], [2.187, 12.757, 12.724], [2.826, 5.484, 4.109], [10.226, 9.329, 13.005], [4.348, 3.244, 6.255], [12.388, 4.882, 9.347], [8.045, 11.831, 2.81], [10.66, 13.681, 12.213], [8.831, 4.964, 3.689], [12.116, 3.159, 12.951], [2.44, 0.365, 7.424]], "Se": [[0.888, 3.623, 6.992], [7.167, 13.408, 13.463], [12.763, 6.091, 4.847], [5.184, 9.582, 2.559], [0.366, 11.527, 9.536], [8.108, 13.573, 9.699], [9.563, 5.667, 0.378], [12.224, 2.69, 3.674], [8.663, 8.626, 2.916], [8.863, 7.186, 6.74], [3.632, 9.314, 13.617], [1.356, 8.593, 3.536], [10.651, 11.543, 7.701], [6.461, 1.371, 3.225], [6.698, 8.107, 12.742], [5.602, 6.549, 5.681], [4.419, 12.419, 9.819], [1.19, 8.142, 7.314], [9.262, 6.36, 10.593], [7.595, 3.231, 6.39], [6.32, 9.982, 7.273], [7.973, 13.439, 5.765], [4.768, 4.659, 9.574], [12.903, 13.804, 1.254], [2.208, 12.113, 2.33], [2.283, 1.64, 3.736], [11.743, 8.7, 9.332], [13.814, 0.877, 10.833], [3.711, 5.446, 13.219], [0.4, 11.667, 5.756]]}}, "run_times": ["melt and quench on a learned NEP in LAMMPS, and an anneal on PET-MAD-S 1.6, 6 runs (100 atoms): 798 to 844 s each on 4 vCPUs (Intel Xeon).", "r²SCAN+rVV10 relaxation in VASP, 6 runs (100 atoms): 293 to 1,747 s each on 16 vCPUs (AMD EPYC, Intel Xeon).", "r²SCAN response to a field in VASP, 4 runs (100 atoms): 1,141 to 2,170 s each on 16 vCPUs (AMD EPYC, Intel Xeon).", "r²SCAN+rVV10 force constants in VASP, 4 runs (100 atoms): 438 to 582 s each on 16 vCPUs (AMD EPYC, Intel Xeon).", "r²SCAN+rVV10 elastic constants in VASP, 6 runs (100 atoms): 579 to 1,193 s each on 16 vCPUs (AMD EPYC, Intel Xeon).", "HSE06 levels in VASP, 4 runs (100 atoms): 145 to 200 s each on 16 vCPUs (AMD EPYC).", "r²SCAN optical spectrum in VASP, 4 runs (100 atoms): 390 to 943 s each on 16 vCPUs (AMD EPYC, Intel Xeon)."]}